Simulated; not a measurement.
{"formula": "BaZnOSe", "space_group": "Cmcm", "property": "band gap under pressure", "method": {"name": "r²SCAN, from cells of slightly less and more volume with the shape and atoms relaxed, at 0 K", "program": "dft", "known_error": "In our tests of r²SCAN on nine mostly stiff crystals without moments, the gap's dE/d ln V was on average 1.0 eV from the measured one and its dE/dP 7 meV per GPa, though a soft crystal's error per GPa can be many times that."}, "notes": ["The remaining notes are on the crystal's structure and ground state.", "The gap of an oxide of Zn, Cd, In or tetravalent Sn in r²SCAN is often half the real one."], "caution": "Some of these results are doubtful; see the notes after them.", "values": {"gap_slope_with_pressure_meV_per_GPa": null, "gap_slope_with_log_volume_eV": null, "least_direct_gap_slope_with_log_volume_eV": -2.83, "hydrostatic_bulk_modulus_GPa": 58.4}, "structure": {"cell": {"a": 4.081, "b": 13.257, "c": 6.187}, "sites": [["Ba", "4c", 0, 0.3977, 0.25], ["Zn", "4c", 0, 0.0932, 0.25], ["O", "4a", 0, 0, 0], ["Se", "4c", 0, 0.6934, 0.25]], "relaxed_in": "r²SCAN", "starting_structure": "a calculated one from the Open Quantum Materials Database"}, "ground_state": {"method": "r²SCAN", "program": "dft", "energy_above_hull_meV_per_atom": 25, "band_gap_eV": 2.41, "magnetic_order": "none"}, "notes_on_the_results": {"notes": ["With 2% less and more volume (steps of 0.02 in ln V), and the shape and atoms relaxed, the pressure changes by +1.23 and −1.11 GPa, which is a bulk modulus of 58.4 GPa. Each 1% of volume changes a by 0.26%, b by 0.44% and c by 0.30%.", "The r²SCAN gap changes by +6 meV when squeezed and by −55 meV when stretched. Those make no single slope, as the bottom of the conduction bands moves to another k-point when squeezed. The squeezed side alone gives a dE/d ln V of −0.29 eV and the stretched side −2.76, and neither counts as a result.", "The least direct gap changes by +58 meV when squeezed and by −55 meV when stretched, so its dE/d ln V is −2.83 eV and its dE/dP is 48.4 meV per GPa.", "The remaining notes are on the crystal's structure and ground state.", "The crystal's relaxation began in space group Pnma with 16 atoms in the primitive cell, and ended within 0.03 Å of the higher symmetry of space group Cmcm."]}, "run_times": {"this_property": ["r²SCAN relaxation in a fixed cell, 6 runs (8 atoms, 216 k-points): from 8 s (1 step) to 14 s (5 steps) on 16 vCPUs (AMD EPYC), summing to 65 s.", "r²SCAN single point with band energies, 3 runs (8 atoms, bands at 49 k-points): from 12 s to 13 s (both of those: 72 k-points) on 4 vCPUs (AMD EPYC), summing to 37 s.", "Together these used 20 vCPU-minutes."]}}